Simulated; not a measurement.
{"formula": "Sc6CP2Se3", "space_group": "C2/m", "property": "Bader charges", "method": {"name": "r²SCAN, with Bader's analysis of the density", "program": "our DFT code", "known_error": "In our tests on over 100 crystals, our DFT code's and VASP's mean charges of an element differed by 0.01 e in the median, and by about 0.3 e at most, in perchlorates, where our DFT code's match a calculation with all the electrons."}, "notes": ["A Bader charge is not an oxidation state: in a salt it's usually smaller, and in an alloy it also counts how the atoms share the space.", "Our own script averages the atoms' charges, and gives any maximum of the density on a bond between two like atoms of a non-metal or metalloid to those atoms.", "Electrons between the atoms, as in an electride, count as an atom's unless the density has a maximum there."], "structure": {"cell": {"a": 16.459, "b": 3.688, "c": 7.584, "beta": 104.47}, "sites": [["Sc", "4i", 0.1446, 0, 0.0816], ["Sc", "4i", 0.1686, 0, 0.5711], ["Sc", "4i", 0.498, 0, 0.7913], ["C", "2a", 0, 0, 0], ["P", "4i", 0.3343, 0, 0.6694], ["Se", "2c", 0, 0, 0.5], ["Se", "4i", 0.3308, 0, 0.1641]], "relaxed_in": "r²SCAN", "starting_structure": "a calculated one from the Alexandria database"}, "values": {"mean_charges_e": {"Sc": 1.69, "C": -2.27, "P": -1.86, "Se": -1.38}, "mean_basin_volumes_Å3": {"Sc": 10.7, "C": 20.1, "P": 26.8, "Se": 28.4}}, "ground_state": {"method": "r²SCAN", "program": "our DFT code", "energy_above_hull_meV_per_atom": 19, "magnetic_order": "none"}, "run_times": {"this_property": ["Our DFT code, r²SCAN single point with Bader charges (12 atoms, 450 k-points): 17 s on 16 vCPUs (AMD EPYC)."]}}